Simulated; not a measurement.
{"formula": "Ca3SiO", "space_group": "Pm-3m", "property": "effective masses", "method": {"name": "r²SCAN without spin–orbit coupling or phonons, as the bare bands' conductivity masses, averaged over each edge's carriers at 300 K", "program": "The DFT code and BoltzTraP2 26.3.1"}, "notes": ["The distance to the next band is the least at one k-point, among the states within 0.1 eV of the edge."], "caution": "Some of these results are doubtful; see the notes after them.", "structure": {"cell": {"a": 4.696}, "sites": [["Ca", "3c", 0, 0.5, 0.5], ["Si", "1a", 0, 0, 0], ["O", "1b", 0.5, 0.5, 0.5]], "relaxed_in": "r²SCAN", "starting_structure": "a calculated one from the Open Quantum Materials Database"}, "values": {"electron_mass_mₑ": 0.1, "electron_density_of_states_mass_mₑ": 0.24, "effective_density_of_conduction_states_at_300_K_per_cm3": 3e+18, "conduction_bottom_at": "Γ", "distance_to_the_next_conduction_band_eV": 0.0, "hole_mass_mₑ": 0.12, "hole_density_of_states_mass_mₑ": 0.33, "effective_density_of_valence_states_at_300_K_per_cm3": 4.7e+18, "valence_top_at": "Γ", "distance_to_the_next_valence_band_eV": 0.0}, "ground_state": {"method": "r²SCAN", "program": "dft", "energy_above_hull_meV_per_atom": 0, "magnetic_order": "none"}, "notes_on_the_results": {"notes": ["Two bands meet at the conduction bottom.", "Three bands meet at the valence top.", "The gap of these bands, 0.18 eV, is well under HSE06's with spin–orbit coupling, 0.44, so a light band's mass is probably too light.", "The remaining notes are on the crystal's structure and ground state.", "In r²SCAN, a gap as narrow as this crystal's is often half the real one, or less."], "on_the_method": {"known_error": "These bands' gap is far from HSE06's, which our tests don't cover, and a light band's mass can then be off by a factor of two or more."}}, "run_times": {"this_property": ["r²SCAN single point with band energies, 7 runs (5 atoms, 256 k-points): from 4 s (bands at 1 k-point) to 7 s (bands at 111 k-points) on 4 vCPUs, summing to 42 s.", "BoltzTraP2, band interpolation and Boltzmann transport (5 atoms, 5 bands, 202 irreducible k-points): 9 s on 4 vCPUs (Intel Xeon).", "Together these used 3.4 vCPU-minutes."]}}